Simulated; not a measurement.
{"formula": "Cu3TaTe3Se", "space_group": "R3m", "property": "large polarons", "method": {"name": "r²SCAN+rVV10, by Fröhlich's model and Feynman's solution of it, from the band masses, the Born charges and the vibrations at Γ, with the response to a field in r²SCAN", "program": "dft", "known_error": "In our tests on six simple semiconductors and halides, the electrons' coupling lay within 20% of the value that follows from measurements in five (listed by Devreese, arXiv:cond-mat/0004497) and was half of it in CuCl (whose measured phonon we took from memory), and holes, edges of d or f bands and compounds of Pb, Bi or Po weren't tested."}, "notes": ["Spin–orbit coupling is left out. Where an edge is made of the levels of Ta or Te or Se, other than s levels, it can change that carrier's mass severalfold, and the other values change with the mass.", "Masses are in electron masses, at the polar phonons' energy from each band edge, and α is the Fröhlich coupling. The model leaves out short-range forces, which can trap a carrier whatever its α.", "Here k is in the reciprocal vectors of the cell that is given.", "The remaining notes are on the crystal's structure and ground state.", "r²SCAN+rVV10 puts Cu's and Ag's filled d levels too high, so such a compound's gap is typically 0.6 to 1.1 eV too narrow, and can close."], "caution": "Some of these results are doubtful; see the notes after them.", "values": {"electron_frohlich_coupling": 0.11, "electron_polaron_binding_meV": 2.3, "electron_polaron_mass_m_e": 0.99, "hole_frohlich_coupling": 0.069, "hole_polaron_binding_meV": 1.5, "hole_polaron_mass_m_e": 0.4, "mean_longitudinal_polar_phonon_meV": 21}, "structure": {"cell": {"a": 8.21, "c": 10.213}, "sites": [["Cu", "9b", 0.1645, 0.8355, 0], ["Ta", "3a", 0, 0, 0.1674], ["Te", "9b", 0.1757, 0.8243, 0.2537], ["Se", "3a", 0, 0, 0.9283]], "relaxed_in": "r²SCAN+rVV10", "starting_structure": "a guess, made by putting other elements into another crystal's structure, and relaxing or resizing it with learned potentials"}, "ground_state": {"method": "r²SCAN+rVV10", "program": "dft", "energy_above_hull_meV_per_atom": 2, "magnetic_order": "none"}, "notes_on_the_results": {"notes": ["ε∞ is 8.34 and ε₀ is 8.63, and 1/ε∞ − 1/ε₀, as a mean over directions, is 0.00410. The longitudinal polar modes that screen most lie between 12 and 34 meV.", "Electrons, at the zone-boundary point k = (0.5, 0, 0.5): the conductivity mass is 0.97, and α uses ⟨√m⟩² = 1.1. Summed over the polar modes, α is 0.11, and with a mean phonon of 21 meV the length √(ħ/2mω) is 13.0 Å. The polaron is bound by 2.3 meV, and its mass is 0.99. With the band's anisotropy, the coupling is taken to add to the polaron's mass as α = 0.12 would in a round band. By direction and band, the masses run from about 0.64 to 3.0 or more, so one mass stands for them only roughly.", "Holes, at the zone-boundary point k = (0, 0, 1.5): the conductivity mass is 0.40, and α uses ⟨√m⟩² = 0.41. Summed over the polar modes, α is 0.07, and with a mean phonon of 21 meV the length √(ħ/2mω) is 20.9 Å. The polaron is bound by 1.5 meV, and its mass is 0.40.", "With so narrow a calculated gap, ε∞ and a light band's mass can be far off, and the polarons' values with them."]}, "run_times": {"this_property": ["r²SCAN+rVV10 finite-difference Γ-point phonons with their ground state (8 atoms, 108 k-points): 70 s on 16 vCPUs (Intel Xeon).", "r²SCAN DFPT permittivity and Born charges with their ground state (8 atoms, 108 k-points, further k-points of its own for the field's response): 21 s on 16 vCPUs (AMD EPYC).", "r²SCAN+rVV10 single point with band energies (8 atoms, 54 k-points, bands at 98 k-points): 11 s on 16 vCPUs (AMD EPYC).", "r²SCAN+rVV10 single point with band energies (8 atoms, 54 k-points, bands at 56 k-points): 19 s on 4 vCPUs (AMD EPYC).", "Together these used 28 vCPU-minutes."]}}